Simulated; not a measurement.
{"material": "amorphous InGaZnO₄", "defect": "Sb in place of In", "method": "These results are calculated by density functional theory, in the hybrid HSE06 unless a key names another functional. The film is modelled by 6 periodic cells, with no surface, which were chosen from 8 for a low energy and a wide gap. First the learned potential PET-MAD-S 1.6 quenched them from the melt at about 60 K/ps, with springs to keep hot anions from pairing. r²SCAN then aged each by keeping whichever of over 100 local disturbances lowered it, and r²SCAN+rVV10 relaxed it to zero stress. Plain r²SCAN then relaxed its atoms once more. Each site is a random In atom of a cell. The film only relaxes about the defect, and isn't melted or annealed with it, so an impurity that was there during growth may be bonded otherwise. Our plane-wave PAW DFT code relaxed each charge at fixed volume and spin, first in r²SCAN (500 eV) from distorted starts and from the neighbouring charges' structures, and then in HSE06 (450 eV) from the best of those, at the k-point (¼, ¼, ¼), with Γ too for the band edges. Spin–orbit coupling and zero-point motion are left out. Charged cells have Kumagai and Oba's correction, and vertical levels that of Gake et al., both in our own code, with the film's dielectric constants from perturbation theory in r²SCAN, at Γ in one to three of its cells.", "known_error": "In our tests, mostly on vacancies, H and main-group guests in oxides and nitrides, a site's thermodynamic level in HSE06 moved by 0.05 eV in VASP at the same structures (root mean square), by 0.2 in a cell four times as large, and by 0.2 with 60% more starts, which moved a mean of six sites by 0.1. Most hardly moved, and a few by 1 eV or more. Those starts moved HSE06's vertical levels by 0.4 eV, and formation energies in both HSE06 and r²SCAN by 0.2, apart from two sites in Si₃N₄. Where we compared them, HSE06's gaps of such cells lay from about 1.5 eV under measured ones (SiO₂ and AlN) to about 1 over (Nb₂O₅), so whether a level near an edge is in a real film's gap isn't settled.", "check_against_measurements": "In HSE06, eleven vertical levels in amorphous oxides were 0.9 eV from measured absorption, photoemission and detrapping energies (root mean square), which misses our bar of 0.6, though an absorption also has the attraction that these leave out. The error in a change was 1.2 eV, against 2.1 for predicting none. HSE06's thermodynamic levels in two silicate glasses failed against redox potentials in melts: under 80% of pairs were in order, and changes were worse than predicting none. A melt compensates each charge and these cells don't, and the errors follow the defect's charge, by about 1 eV for each unit.", "definitions": "A level is the Fermi level at which two relaxed charges are equal in energy, whatever barrier lies between them. A vertical level keeps the atoms of its first charge, and has no attraction between electron and hole. Each method's edges are its own highest filled and lowest empty levels of the same cell with nothing added. They can be tail states, and they and the film's own traps can lie on the miscoordinated atoms that a fast quench leaves. U is the level at which a charge gains an electron less that at which it loses one. It is given only at sites where every carrier is on or beside the defect, and the spin on the Sb changes in both steps with no bond between anions made or broken, so its mean needn't be the difference of the mean levels. A carrier counts as spread if under about half of it lies in a sphere of 15 atoms' volume. So small a cell can't hold a shallow, hydrogen-like state. A state with no unpaired electron is spin-restricted. Each method has its own state of each charge, which is the lowest that it found, except that one with a spread carrier has to be 0.7 eV lower to count, and one with a carrier trapped elsewhere 0.5 eV. Charges that weren't tried can be lower, as the film itself can trap further carriers. A bond is any contact within 0.45 Å of the covalent radii's sum that no third atom bridges at over 80°. Formation energies have the Fermi level at the method's own valence edge, and exchange atoms with rhombohedral Sb and tetragonal In. They leave out what the glass itself gained, where undoing the defect shows a gain. If the Sb held all the change, its formal valence would be the charge plus 3. An atom's spin or share is that in its Voronoi cell.", "charges_tried": ["+2", "+1", "0", "−1"], "site": "1 of 6", "place_angstrom": [0.12, 4.09, 2.6], "bonds_of_the_In_that_was_there_in_r2scan": "O at 2.03, O at 2.10, O at 2.15, O at 2.17, O at 2.25 Å", "the_host_cells_atoms_by_number_of_bonds_in_r2scan": {"Ga": {"4": 6, "5": 8, "6": 1}, "In": {"5": 6, "6": 9}, "O": {"2": 1, "3": 20, "4": 38, "5": 1}, "Zn": {"4": 11, "5": 3, "6": 1}}, "structure_before_relaxing_made_from_the_r2scan_host": {"lattice_angstrom": [[10.942, -0.154, -0.306], [-0.154, 10.827, 0.158], [-0.302, 0.157, 10.75]], "positions_angstrom": {"Ga1": [3.92, 10.62, 8.98], "Ga2": [4.67, 2.75, 1.48], "Ga3": [8.18, 0.43, 5.32], "Ga4": [5.01, 9.77, 6.33], "Ga5": [0.41, 10.18, 9.8], "Ga6": [4.98, 7.7, 8.51], "Ga7": [7.88, 6.59, 10.1], "Ga8": [2.89, 10.76, 1.01], "Ga9": [5.82, 5.01, 3.67], "Ga10": [0.45, 5.38, 10.34], "Ga11": [8.26, 3.6, 6.56], "Ga12": [8.92, 6.56, 2.73], "Ga13": [6.26, 7.88, 3.9], "Ga14": [7.44, 6.81, 6.64], "Ga15": [8.37, 9.06, 1.46], "In16": [-0.2, 1.94, 5.29], "In17": [5.55, 2.37, 5.08], "In18": [5.66, 10.84, 2.97], "In19": [5.35, 5.43, 0.11], "In20": [1.69, 7.91, 7.05], "In21": [1.86, 0.28, 6.72], "In22": [2.35, 1.67, 3.27], "In23": [3.07, 6.03, 2.58], "In24": [2.75, 7.51, -0.29], "In25": [2.45, 4.02, 5.53], "In26": [0.57, 8.9, 2.4], "In27": [7.82, 9.44, 8.82], "In28": [8.68, 3.73, 10.2], "In29": [10.15, 1.23, 0.97], "O30": [9.84, 9.07, 9.24], "O31": [10.08, 5.34, 3.38], "O32": [4.79, 6.64, 4.02], "O33": [7.09, 9.92, 10.76], "O34": [3.82, 6.34, 9.24], "O35": [3.52, 3.52, 7.54], "O36": [9.29, 3.31, 8.1], "O37": [1.39, 9.42, 11.23], "O38": [9.79, 8.13, 3.26], "O39": [4.58, 4.26, 5.17], "O40": [9.6, 5.67, 9.81], "O41": [1.33, 4.12, 9.21], "O42": [6.87, 3.57, 4.03], "O43": [8.33, 0.29, 7.45], "O44": [0.33, 1.56, 7.42], "O45": [2.93, 1.9, 1.26], "O46": [1.66, 6.07, 0.93], "O47": [4.3, 7.04, 1.15], "O48": [4.81, 9.42, 4.46], "O49": [6.53, 3.07, 7.01], "O50": [3.78, 11.0, 7.17], "O51": [2.11, 4.25, 3.4], "O52": [8.77, 2.26, 5.42], "O53": [2.21, -0.34, 2.62], "O54": [9.93, 10.03, 1.48], "O55": [2.04, 1.89, 5.3], "O56": [8.43, 5.36, 6.09], "O57": [6.29, 0.52, 5.81], "O58": [7.02, 4.96, 10.36], "O59": [2.82, 0.84, 9.75], "O60": [5.72, 6.28, 7.21], "O61": [6.14, 7.41, 10.08], "O62": [4.22, 3.69, 10.53], "O63": [6.76, 8.94, 2.45], "O64": [2.45, 5.96, 6.43], "O65": [1.06, 6.87, 9.0], "O66": [7.18, 8.17, 5.47], "O67": [4.83, 4.52, 2.15], "O68": [5.95, 9.24, 7.88], "O69": [6.26, 1.79, 1.43], "O70": [7.18, 6.3, 3.23], "O71": [4.48, 1.68, 3.42], "O72": [1.47, 9.47, 5.53], "O73": [0.13, 1.08, 10.25], "O74": [8.47, 7.42, 11.72], "O75": [7.66, 0.65, 3.5], "O76": [-0.36, 7.47, 6.56], "O77": [9.75, 10.63, 5.23], "O78": [3.97, 8.96, 9.68], "O79": [1.44, 9.65, 8.36], "O80": [11.18, 1.84, 2.84], "O81": [5.44, 1.08, 9.13], "O82": [4.58, 10.18, 1.33], "O83": [0.31, 4.06, 5.92], "O84": [2.0, 7.68, 3.3], "O85": [8.15, 7.33, 8.29], "O86": [9.11, 3.06, 1.6], "O87": [3.84, 8.24, 6.88], "O88": [8.72, 1.49, -0.64], "O89": [0.32, 3.55, 0.58], "Zn90": [0.23, 3.51, 7.78], "Zn91": [1.79, 2.4, -0.31], "Zn92": [9.68, 1.3, 8.42], "Zn93": [5.19, 4.44, 7.19], "Zn94": [7.72, 2.47, 2.73], "Zn95": [6.65, 0.99, 10.67], "Zn96": [2.66, 5.19, 8.29], "Zn97": [6.65, 1.21, 7.69], "Zn98": [10.31, 8.85, 5.02], "Zn99": [5.57, 8.6, 0.63], "Zn100": [10.29, 5.62, 5.32], "Zn101": [4.0, 2.49, 9.1], "Zn102": [2.89, 9.17, 4.14], "Zn103": [4.2, 6.64, 5.83], "Zn104": [10.15, 7.34, 8.29], "Sb105": [0.12, 4.09, 2.6]}}, "gap_in_hse06_ev": 2.77, "gap_in_r2scan_ev": 1.57, "levels": [{"charges": "+2/+1", "above_valence_edge_in_hse06_ev": 2.48, "below_conduction_edge_in_hse06_ev": 0.29, "above_valence_edge_in_r2scan_ev": 1.47}, {"charges": "+1/0", "above_valence_edge_in_hse06_ev": 2.14, "below_conduction_edge_in_hse06_ev": 0.63, "above_valence_edge_in_r2scan_ev": 1.27}, {"charges": "0/−1", "above_valence_edge_in_hse06_ev": null, "below_conduction_edge_in_hse06_ev": null, "notes_on_hse06": ["Here there is no value, as a carrier is spread over the cell at charge −1."]}, {"charges": "+2/0", "above_valence_edge_in_hse06_ev": 2.31, "below_conduction_edge_in_hse06_ev": 0.46, "above_valence_edge_in_r2scan_ev": 1.37}], "vertical_levels": [{"from_charge": "+1", "to_charge": "+2", "above_valence_edge_in_hse06_ev": 1.08, "below_conduction_edge_in_hse06_ev": 1.69}, {"from_charge": "+1", "to_charge": "0", "above_valence_edge_in_hse06_ev": 3.05, "below_conduction_edge_in_hse06_ev": -0.28, "notes_on_hse06": ["Here it lies within the conduction band."]}, {"from_charge": "0", "to_charge": "+1", "above_valence_edge_in_hse06_ev": 1.0, "below_conduction_edge_in_hse06_ev": 1.77}], "u_by_charge_in_hse06_ev": {"+1": -0.34}, "states_in_hse06": [{"charge": "+2", "unpaired_electrons": 0, "lowest_of_the_charges_tried_at_fermi_levels": "below 2.31 eV", "formation_energy_in_r2scan_ev": -1.14, "correction_included_in_hse06_ev": 0.63, "bonds_of_the_added_Sb": "O at 1.89, O at 1.90, O at 1.96, O at 1.96, O at 2.04 Å", "unpaired_electrons_tried_in_either_method": [0], "starts": {"HSE06": 1, "r²SCAN": 7}, "largest_force_ev_per_angstrom": 0.022, "relaxed_positions_of_atoms_that_moved_over_0.15_angstrom": {"Ga10": [0.41, 5.52, 10.38], "In22": [2.39, 1.49, 3.34], "In26": [0.63, 8.75, 2.34], "In28": [8.54, 3.7, 10.14], "In29": [10.1, 1.07, 0.97], "O30": [9.85, 9.22, 9.18], "O31": [10.1, 5.16, 3.27], "O38": [9.97, 7.92, 3.29], "O40": [9.53, 5.53, 9.95], "O46": [1.58, 6.31, 0.95], "O51": [1.86, 4.33, 3.4], "O86": [9.26, 3.04, 1.65], "O89": [0.56, 3.73, 0.84], "Zn104": [10.19, 7.53, 8.21], "Sb105": [0.09, 3.94, 2.65]}}, {"charge": "+1", "unpaired_electrons": 1, "carriers": "on or beside the defect", "formation_energy_in_r2scan_ev": 0.33, "correction_included_in_hse06_ev": 0.18, "bonds_of_the_added_Sb": "O at 2.02, O at 2.02, O at 2.03, O at 2.11, O at 2.12 Å", "atoms_with_most_spin": [{"atom": "Sb105", "spin": 0.3}, {"atom": "O31", "spin": 0.18, "from_the_added_atom_angstrom": 2.0, "bonds": "Ga at 1.85, Zn at 2.02, Sb at 2.03 Å"}, {"atom": "O89", "spin": 0.14, "from_the_added_atom_angstrom": 2.0, "bonds": "Sb at 2.02, Zn at 2.08, Ga at 2.13, In at 2.49 Å"}, {"atom": "O51", "spin": 0.12, "from_the_added_atom_angstrom": 2.1, "bonds": "Sb at 2.11, In at 2.22, In at 2.23 Å"}], "unpaired_electrons_tried_in_either_method": [1], "starts": {"HSE06": 1, "r²SCAN": 12}, "largest_force_ev_per_angstrom": 0.012, "relaxed_positions_of_atoms_that_moved_over_0.15_angstrom": {"O31": [9.94, 5.17, 3.45], "O38": [9.9, 8.02, 3.28], "O80": [11.17, 2.04, 2.84]}}, {"charge": "0", "unpaired_electrons": 0, "carriers": "on or beside the defect", "lowest_of_the_charges_tried_at_fermi_levels": "above 2.31 eV", "formation_energy_in_r2scan_ev": 1.6, "bonds_of_the_added_Sb": "O at 2.07, O at 2.09, O at 2.11, O at 2.21, O at 2.44 Å", "unpaired_electrons_tried_in_either_method": [0, 2], "starts": {"HSE06": 1, "r²SCAN": 19}, "largest_force_ev_per_angstrom": 0.012, "relaxed_positions_of_atoms_that_moved_over_0.15_angstrom": {"In22": [2.35, 1.83, 3.23], "O31": [9.78, 5.16, 3.55], "O46": [1.8, 5.96, 0.84], "O80": [11.14, 2.1, 2.8], "O89": [0.21, 3.35, 0.45], "Sb105": [-0.04, 4.22, 2.47]}}, {"charge": "−1", "unpaired_electrons": 1, "carriers": "some spread over the cell", "bonds_of_the_added_Sb": "O at 2.07, O at 2.09, O at 2.10, O at 2.23, O at 2.46 Å", "atoms_with_most_spin": [{"atom": "In26", "spin": 0.03, "from_the_added_atom_angstrom": 4.8, "bonds": "O at 2.08, O at 2.13, O at 2.17, O at 2.21, O at 2.24 Å"}], "unpaired_electrons_tried_in_either_method": [1], "starts": {"HSE06": 2, "r²SCAN": 18}, "largest_force_ev_per_angstrom": 0.01, "relaxed_positions_of_atoms_that_moved_over_0.15_angstrom": {"In22": [2.35, 1.84, 3.23], "O31": [9.77, 5.15, 3.56], "O46": [1.82, 5.95, 0.83], "O80": [11.13, 2.11, 2.8], "O89": [0.2, 3.35, 0.44], "Sb105": [-0.05, 4.22, 2.47]}}]}